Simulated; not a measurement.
{"formula": "K2Sn(BO3)2", "space_group": "R-3m", "property": "effective masses", "method": {"name": "r²SCAN without spin–orbit coupling or phonons, as the bare bands' conductivity masses, averaged over each edge's carriers at 300 K", "program": "The DFT code and BoltzTraP2 26.3.1", "known_error": "In our tests against HSE06 with spin–orbit coupling, r²SCAN's mean masses were 8% off for the electrons of 12 semiconductors and 13% off for the holes of nine, which were mostly too light."}, "notes": ["A carrier's mass is the harmonic mean over directions.", "The distance to the next band is the least at one k-point, among the states within 0.1 eV of the edge.", "The remaining notes are on the crystal's structure and ground state.", "The gap in r²SCAN is typically 20 to 30% too narrow, by our tests."], "values": {"electron_mass_mₑ": 0.48, "electron_masses_by_direction_mₑ": {"in the ab plane": 0.42, "along c": 0.65}, "electron_density_of_states_mass_mₑ": 0.48, "effective_density_of_conduction_states_at_300_K_per_cm3": 8.3e+18, "conduction_bottom_at": "Γ", "distance_to_the_next_conduction_band_eV": 2.28, "hole_mass_mₑ": 1.6, "hole_masses_by_direction_mₑ": {"in the ab plane": 1.1, "along c": 43}, "hole_density_of_states_mass_mₑ": 2.7, "effective_density_of_valence_states_at_300_K_per_cm3": 1.1e+20, "valence_top_at": "Γ", "distance_to_the_next_valence_band_eV": 0.28}, "structure": {"cell": {"a": 5.203, "c": 17.606}, "sites": [["K", "6c", 0, 0, 0.2075], ["Sn", "3a", 0, 0, 0], ["B", "6c", 0, 0, 0.4005], ["O", "18h", 0.1528, 0.8472, 0.596]], "relaxed_in": "r²SCAN", "starting_structure": "a calculated one, made by putting other elements into a structure from the Materials Project or the Crystallography Open Database and relaxing it with the learned potential PET-OMat"}, "ground_state": {"method": "r²SCAN", "program": "dft", "energy_above_hull_meV_per_atom": 5, "magnetic_order": "none"}, "run_times": {"this_property": ["r²SCAN single point with band energies, 3 runs (11 atoms, 108 k-points): from 9 s (bands at 49 k-points) to 11 s (bands at 135 k-points) on 4 vCPUs (Intel Xeon), summing to 30 s.", "r²SCAN single point with band energies, 2 runs (11 atoms, 108 k-points, bands at 320 k-points): 7 to 16 s each on 16 vCPUs.", "BoltzTraP2, band interpolation and Boltzmann transport (11 atoms, 3 bands, 248 irreducible k-points): 6 s on 4 vCPUs (AMD EPYC).", "Together these used 8.5 vCPU-minutes."]}}